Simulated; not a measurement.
{"material": "amorphous Si₉₃Ca₇ oxynitride with 18% N", "nominal_atomic_percent": {"Ca": 2.53, "N": 11.5, "O": 52.4, "Si": 33.57}, "how_its_cells_were_made": "The learned potential PET-MAD-S 1.6 cooled 6 melts of about 104 atoms (starting temperature 3700 to 4400 K) at 82 to 98 K/ps, with its pressure corrected to DFT's, to 45% of their starting temperature, and then to 300 K in a few ps. VASP, in r²SCAN+rVV10 without spin, then relaxed each glass's atoms and volume at 0 K. Springs kept the hot anions from pairing. So fast a quench leaves more disorder than a real glass has, and the composition may really crystallise or unmix.", "cells": 6, "density": {"method": "The volume that VASP's r²SCAN+rVV10 gave after the learned potential's quench.", "known_error": "It was 4% from the measured density (root mean square) in 45 oxide glasses and dense films.", "g_per_cm3": 2.44}, "thermal_conductivity": {"method": "Calculated by the harmonic theory of Allen and Feldman, in r²SCAN+rVV10 without spin, by our plane-wave PAW DFT code. That relaxed each cell's atoms again at its volume, to 0.003 eV/Å, and found its force constants by perturbation theory, at 500 eV and Γ. They were interpolated to 4×4×4 wavevectors, with the long-ranged forces of the Born charges. A mode's diffusivity sums its couplings to the others by the heat flux, and we gave that sum's delta function a Gaussian's standard deviation of 1.5 meV, which is four spacings of the lower half of the modes. The modes have Bose–Einstein statistics, and the structure is frozen at every temperature. Anharmonicity, the long free paths of sound waves, any electrons' heat and a film's interfaces are left out.", "known_error": "It usually reads low, and it failed its check on films. For about 55 bulk oxide glasses at room temperature, it gave a median 0.8 of the measured value, and 0.65 to 1.1 for eight in ten. About a quarter of those were measured as diffusivities, which we multiplied by our own heat capacities. For 19 oxide and nitride films the median was 0.8 too, but that range was 0.5 to 1.6, and it predicted the changes between one laboratory's films no better than assuming none. In–Zn and In–Ga–Zn oxides read 0.45 to 0.75, and no oxide of Hf or Zr could be checked. Other temperatures are nearly unchecked, and the cold values can be much lower still, as Si₃N₄'s was at 100 K.", "numerical_tests": "In tests on three to fourteen oxide cells each, other k-points, a higher cutoff or HSE06 moved the value at 300 K by under 2%. Twice the atoms moved Al₂O₃'s by 2%, and SiO₂'s by −1 ± 8%. VASP's force constants, with our own sum, agreed within 3% in two cells.", "at_300_k_w_per_m_k": 0.927, "its_standard_error_over_the_cells": 0.01, "by_cell_at_300_k_w_per_m_k": {"1": 0.938, "2": 0.9, "3": 0.9, "4": 0.909, "5": 0.933, "6": 0.985}, "thermal_diffusivity_at_300_k_mm2_per_s": 0.527, "by_temperature_w_per_m_k": {"100 K": 0.429, "150 K": 0.617, "200 K": 0.752, "250 K": 0.852, "300 K": 0.927, "400 K": 1.03, "500 K": 1.1, "600 K": 1.14}}, "minimum_thermal_conductivity": {"method": "Cahill and Pohl's formula, for comparison, with the speeds of sound from Voigt's averages of VASP's r²SCAN+rVV10 elastic constants. For those a learned potential proposed how the ions follow a strain.", "known_error": "For about 75 oxides and nitrides, the value at 300 K was a median 1.0 times the measured one, and 0.7 to 1.6 for eight in ten. Such cells' Young's moduli average about a fifth under the measured ones, so the speeds are probably a tenth low.", "longitudinal_and_transverse_speeds_km_per_s": [6.64, 3.89], "at_300_k_w_per_m_k": 1.2, "at_high_temperature_w_per_m_k": 1.4}, "thermodynamics": {"method": "Our harmonic sums over the same r²SCAN+rVV10 modes of our DFT code, at constant volume.", "known_error": "They weren't checked against measurements. They leave out anharmonicity, expansion, the glass transition and the configurational entropy.", "heat_capacity_j_per_g_k": {"100 K": 0.241, "150 K": 0.39, "200 K": 0.519, "250 K": 0.628, "300 K": 0.72, "400 K": 0.861, "500 K": 0.956, "600 K": 1.02}, "vibrational_entropy_at_300_k_j_per_k_and_mole_of_atoms": 13.4, "zero_point_energy_mev_per_atom": 104.0}, "vibrations": {"method": "Our sums over the same harmonic r²SCAN+rVV10 modes and Allen–Feldman diffusivities of our DFT code, with the cells pooled. A participation ratio is 1 where all atoms share a mode's energy equally.", "known_error": "They weren't checked against measurements. In four cells of various glasses, VASP's wavenumbers agreed within about 5 cm⁻¹ (root mean square). So small a cell describes the lowest band poorly, and overstates a localised mode's participation ratio.", "columns": ["per cent of the modes", "their mean diffusivity in mm²/s", "per cent of the conductivity at 300 K", "their mean participation ratio at Γ", "per cent of the infrared intensity at Γ, by the Born charges of every cell"], "by_wavenumber_per_cm": {"0 to 100": [4.7, 1.001, 15.0, 0.33, 0.2], "100 to 200": [11.1, 0.751, 25.6, 0.44, 0.7], "200 to 300": [12.3, 0.604, 21.2, 0.47, 1.2], "300 to 400": [13.1, 0.493, 16.5, 0.49, 3.6], "400 to 500": [11.6, 0.387, 10.0, 0.46, 9.5], "500 to 600": [6.0, 0.285, 3.2, 0.38, 3.4], "600 to 700": [5.6, 0.337, 2.8, 0.35, 2.9], "700 to 800": [7.5, 0.271, 2.5, 0.32, 6.3], "800 to 900": [6.9, 0.162, 1.1, 0.22, 11.4], "900 to 1000": [5.9, 0.139, 0.6, 0.13, 24.0], "1000 to 1100": [7.7, 0.218, 0.9, 0.2, 23.6], "1100 to 1200": [5.5, 0.268, 0.6, 0.17, 9.6], "1200 to 1300": [1.9, 0.159, 0.1, 0.06, 3.0], "1300 to 1400": [0.3, 0.081, 0.0, 0.02, 0.7]}}, "dielectric_response": {"method": "Perturbation theory in r²SCAN+rVV10 by our DFT code, on a shifted 2×2×2 mesh, with the ions' part from the harmonic modes at Γ. One soft mode can dominate that part in a cell, so these are medians over every cell.", "known_error": "These weren't themselves checked against measurements. In 356 oxide cells both constants were a median 2% above those of a method in VASP, whose static constant erred by about 25% against measured oxides. That one was 1.6 to 1.8 times too high for five of nine films with much La or Zr, and only 0.4 to 0.6 of the four highest measured constants, those of Nb₂O₅, SrTa₂O₆, LaLuO₃ and a bismuth borate.", "electronic_dielectric_constant": 2.5, "static_dielectric_constant": 5.19, "mean_born_charges_e": {"Ca": 2.31, "N": -2.02, "O": -1.69, "Si": 3.17}}, "run_times": ["r²SCAN+rVV10 relaxation, perturbation theory with a field and Allen–Feldman sums in our DFT code, 6 runs (102 to 105 atoms): 418 to 499 s each on 16 vCPUs (AMD EPYC)."]}